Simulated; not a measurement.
{"formula": "Ga4As3N", "space_group": "P-43m", "property": "shifts of the vibrations at Γ with pressure", "method": {"name": "harmonic modes at Γ, from force constants by perturbation theory in r²SCAN, in cells with 2% less and more volume, with the shape and atoms relaxed", "program": "The DFT code, with our own scripts for the modes and their slopes", "known_error": "In our only test on a metal, Sb, the slope was nearly twice the measured one, while in 14 insulators without moments, half of 62 measured slopes, all under 10 cm⁻¹ per GPa, were met within 0.4."}, "notes": ["A Grüneisen parameter is −d ln ν/d ln V, and a slope is that times the frequency over the bulk modulus, both at zero pressure and 0 K.", "In our tests, two codes' Grüneisen parameters differed by up to 0.15 for lines above 170 cm⁻¹, and mostly by up to 0.4 for those from 90 to 150, and none under 90 was compared. For a line near 90 cm⁻¹ that pressure softens fast, they were −5.9 and −4.4.", "The k-points can move a metal's low modes far: in our tests a denser mesh raised one by half in one metal, and made a large imaginary one real in another."], "caution": "Some of these results are doubtful; see the notes after them.", "values": {"highest_mode_slope_cm-1_per_GPa": 8.4, "highest_mode_gruneisen_parameter": 1.68, "least_gruneisen_parameter_of_modes_from_50_cm-1": -0.9, "modes": [{"frequency_cm-1": 94, "symmetry": "T1", "allowed_in": "neither Raman nor infrared", "gruneisen_parameter": -0.9, "slope_cm-1_per_GPa": -0.9, "kinetic_energy_and_motion": "Ga 57%, As 43%; turns Ga₄N groups"}, {"frequency_cm-1": 97, "symmetry": "T2", "allowed_in": "Raman and infrared", "gruneisen_parameter": 0.2, "slope_cm-1_per_GPa": 0.2, "kinetic_energy_and_motion": "Ga 65%, As 33%; bends Ga₄N groups"}, {"frequency_cm-1": 240, "symmetry": "A1", "allowed_in": "Raman", "gruneisen_parameter": 1.39, "slope_cm-1_per_GPa": 3.8, "kinetic_energy_and_motion": "Ga 100%; stretches Ga–N symmetrically"}, {"frequency_cm-1": 242, "symmetry": "T2", "allowed_in": "Raman and infrared", "gruneisen_parameter": 1.54, "slope_cm-1_per_GPa": 4.2, "kinetic_energy_and_motion": "As 74%, Ga 26%; stretches Ga–As"}, {"frequency_cm-1": 256, "symmetry": "E", "allowed_in": "Raman", "gruneisen_parameter": 0.88, "slope_cm-1_per_GPa": 2.5, "kinetic_energy_and_motion": "Ga 100%; bends Ga₄N groups"}, {"frequency_cm-1": 257, "symmetry": "T1", "allowed_in": "neither Raman nor infrared", "gruneisen_parameter": 1.71, "slope_cm-1_per_GPa": 5.0, "kinetic_energy_and_motion": "As 57%, Ga 43%; stretches Ga–As"}, {"frequency_cm-1": 263, "symmetry": "T2", "allowed_in": "Raman and infrared", "gruneisen_parameter": 1.23, "slope_cm-1_per_GPa": 3.7, "kinetic_energy_and_motion": "Ga 51%, As 48%; stretches Ga–As"}, {"frequency_cm-1": 442, "symmetry": "T2", "allowed_in": "Raman and infrared", "gruneisen_parameter": 1.68, "slope_cm-1_per_GPa": 8.4, "kinetic_energy_and_motion": "N 96%; stretches Ga–N antisymmetrically"}], "bulk_modulus_GPa": 88}, "structure": {"cell": {"a": 5.374}, "sites": [["Ga", "4e", 0.2226, 0.2226, 0.2226], ["As", "3c", 0, 0.5, 0.5], ["N", "1a", 0, 0, 0]], "relaxed_in": "r²SCAN", "starting_structure": "an ordered model of a disordered alloy, made by putting other elements into a structure from the Materials Project or the Crystallography Open Database and relaxing it with the learned potential PET-OMat"}, "ground_state": {"method": "r²SCAN", "program": "dft", "energy_above_hull_meV_per_atom": 221, "magnetic_order": "none"}, "notes_on_the_results": {"notes": ["If it's really a metal, free electrons largely hide the infrared lines.", "A separate calculation of its harmonic spectrum, by frozen waves, found no imaginary mode at its own wavevectors.", "The remaining notes are on the crystal's structure and ground state.", "The ground state's bands, in r²SCAN, touch or overlap only slightly, and that functional can close a real gap."]}, "run_times": {"this_property": ["r²SCAN relaxation in a fixed cell, 3 runs (8 atoms, 9×9×9 k-mesh, 2 steps): 8 to 9 s each on 16 vCPUs (AMD EPYC), summing to 26 s.", "r²SCAN DFPT Γ-point phonons with their ground state, 3 runs (8 atoms, 9×9×9 k-mesh): 3.2 to 4.3 min each on 16 vCPUs (AMD EPYC), summing to 11 min.", "Together these used 3.0 vCPU-hours."]}}